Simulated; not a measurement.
{"formula": "K3La2CeO6", "space_group": "C2/m", "property": "Bader charges", "method": {"name": "r²SCAN+U (U = 1 eV on Ce), with Bader's analysis of the density", "program": "our DFT code", "known_error": "In our tests on over 100 crystals, our DFT code's and VASP's mean charges of an element differed by 0.01 e in the median, and by about 0.3 e at most, in perchlorates, where our DFT code's match a calculation with all the electrons."}, "notes": ["A Bader charge is not an oxidation state: in a salt it's usually smaller, and in an alloy it also counts how the atoms share the space.", "Our own script averages the atoms' charges, and gives any maximum of the density on a bond between two like atoms of a non-metal or metalloid to those atoms.", "The remaining notes are on the crystal's structure and ground state.", "In our tests on UO₂, CeO₂ and CeF₃, the gap in r²SCAN+U was about 1 to 3 eV too narrow (against the measured gaps in Chen and Kaltsoyannis, J. Phys. Chem. C 126, 11426, 2022; Lukens et al., Chemical Science, 2023; and Itoh et al., Journal of Luminescence, 2009).", "r²SCAN+U can choose the wrong magnetic order, or give one to a crystal that really has none."], "caution": "The crystal's structure or ground state is in some doubt; see the notes after the results.", "structure": {"cell": {"a": 6.404, "b": 11.092, "c": 6.572, "beta": 108.95}, "sites": [["K", "2a", 0, 0, 0], ["K", "4g", 0, 0.3346, 0], ["La", "4h", 0, 0.1667, 0.5], ["Ce", "2d", 0, 0.5, 0.5], ["O", "4i", 0.2344, 0, 0.6927], ["O", "8j", 0.2292, 0.3351, 0.693]], "relaxed_in": "r²SCAN+U (U = 1 eV on Ce)", "starting_structure": "a calculated one from the Alexandria database"}, "values": {"mean_charges_e": {"K": 0.81, "La": 2.04, "Ce": 2.03, "O": -1.42}, "mean_basin_volumes_Å3": {"K": 20.0, "La": 19.4, "Ce": 18.7, "O": 17.2}}, "ground_state": {"method": "r²SCAN+U", "program": "our DFT code", "energy_above_hull_meV_per_atom": 0, "magnetic_order": "ferromagnetic", "kind_of_order_is_decided_in_this_method": false}, "notes_on_the_results": {"notes": ["The remaining notes are on the crystal's structure and ground state.", "The magnetic order is undecided, since the lowest states are too close to rank with confidence."]}, "run_times": {"this_property": ["Our DFT code, r²SCAN+U single point with Bader charges (12 atoms, 192 k-points, spin-polarised): 36 s on 16 vCPUs (Intel Xeon)."]}}